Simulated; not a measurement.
{"formula": "Nb3Se5Cl7", "space_group": "P2_1/m", "property": "orbital make-up of the electronic states", "method": {"name": "r²SCAN+rVV10, with Löwdin's projections of the states", "program": "our DFT code", "known_error": "In our tests on 61 crystals, our DFT code and VASP agreed within 0.05 eV on a centre and 1 point on a share nine times in ten, but another choice of orbitals often changes a share by 10 to 60% of itself, and typically moves a centre by 0.1 eV, or by 0.3 for an early metal's d and 0.7 for a metal's p."}, "notes": ["Our DFT code projects the states on free atoms' orbitals, made orthogonal by Löwdin's method, and our own script averages over energy, so counts and shares are approximate.", "A shell's centre is the mean energy of the middle 80% of its filled states, over all its element's atoms, and its marks are the means around their 10% and 90% points. Its count includes its share of the bonds, so a formally empty shell has one too.", "Energies are from the valence-band top, and states are counted down to −17 eV. A shell may have gaps between its marks, so its centre is a mean and needn't be a level. Weight in a distant band can pull a mark far out, and the centre too.", "The shares of the highest filled and the lowest empty state are means over any states that are degenerate with them. Those within 0.3 eV can differ, since a flatter band nearby can outweigh that state.", "The rest of the states lies in shells that aren't named, such as most elements' outer s, or in no orbital, as between the atoms. Most metals' empty p shells aren't projected on, so their neighbours' counts and shares take in part of that weight.", "These states are calculated without spin–orbit coupling, which would split Se 4p.", "The remaining notes are on the crystal's structure and ground state.", "The gap in r²SCAN+rVV10 is typically 20 to 30% too narrow, by our tests."], "values": {"filled_shells": {"Nb 4d": {"electrons_per_atom": 3.8, "centre_eV": null, "lower_mark_eV": null, "upper_mark_eV": -0.5}, "Se 4p": {"electrons_per_atom": 4.0, "centre_eV": -3.18, "lower_mark_eV": -5.9, "upper_mark_eV": -1.2}, "Cl 3p": {"electrons_per_atom": 5.4, "centre_eV": -3.73, "lower_mark_eV": -5.5, "upper_mark_eV": -2.0}}, "shares_within_0.3_eV_of_the_valence_band_top_percent": {"Nb 4d": 75, "Se 4p": 14, "Cl 3p": 9, "the rest": 2}, "shares_within_0.3_eV_of_the_conduction_band_bottom_percent": {"Nb 4d": 71, "Cl 3p": 22, "Se 4p": 3, "the rest": 4}, "shares_of_the_highest_filled_state_percent": {"Nb 4d": 75, "Se 4p": 16, "Cl 3p": 7, "the rest": 1}, "shares_of_the_lowest_empty_state_percent": {"Nb 4d": 73, "Cl 3p": 20, "Se 4p": 3, "the rest": 4}}, "structure": {"cell": {"a": 7.62, "b": 12.661, "c": 8.093, "beta": 106.88}, "sites": [["Nb", "2e", 0.0958, 0.25, 0.018], ["Nb", "4f", 0.4769, 0.1096, 0.4405], ["Se", "2e", 0.0719, 0.25, 0.7322], ["Se", "4f", 0.2112, 0.5298, 0.3728], ["Se", "4f", 0.3131, 0.026, 0.6548], ["Cl", "2e", 0.2103, 0.25, 0.3713], ["Cl", "2e", 0.5547, 0.25, 0.6833], ["Cl", "2e", 0.6754, 0.25, 0.3525], ["Cl", "4f", 0.1078, 0.6171, 0.9613], ["Cl", "4f", 0.3526, 0.1169, 0.0984]], "relaxed_in": "r²SCAN+rVV10", "starting_structure": "a measured one from the Crystallography Open Database"}, "ground_state": {"method": "r²SCAN+rVV10", "program": "our DFT code", "energy_above_hull_meV_per_atom": 5, "magnetic_order": "none"}, "notes_on_the_results": {"notes": ["Part of Nb 4d lies far down, among the s bands, which pull its lower mark down to −9.9 eV, and can pull its centre too, which comes out at −3.41 eV, so neither is given as a value."]}, "run_times": {"this_property": ["Our DFT code, r²SCAN+rVV10 single point with density of states (30 atoms, 48 k-points, 280-point k-mesh for the density of states): 2.0 min on 16 vCPUs (AMD EPYC)."]}}